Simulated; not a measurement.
{"formula": "CrHf3S6", "space_group": "R-3", "property": "electric field gradients and quadrupole couplings", "method": {"name": "r²SCAN", "program": "dft", "known_error": "In our tests on 74 crystals, none a known magnet or with a U, 83 quadrupole couplings lay typically 10% from the measured ones, but small ones can be far off, and in four salts with nearly degenerate d orbitals Fe's Mössbauer splittings were mostly 1.6 to 3 times too large."}, "notes": ["The gradients are for atoms at rest. Vzz is the tensor's principal value of largest size. A coupling is the size of eQVzz/h, for the isotope's tabulated quadrupole moment Q (Stone, IAEA, INDC(NDS)-0833, 2021). A site's number counts its element's sites in the structure's order.", "Spin–orbit coupling is left out, which can move the gradients at and beside Hf. In our tests it moved some heavy elements' by next to nothing, and Bi's in Bi₂Se₃ by over half.", "The gradients are those of the magnetic state, whose order, uneven filling of the orbitals or slight distortion can give a site a gradient or an asymmetry that the structure's symmetry forbids. Where it makes a site's atoms differ, the largest is given. An NQR line leaves out the hyperfine field of that order, which would split it.", "The remaining notes are on the crystal's structure and ground state.", "Without a U, r²SCAN can turn an insulating sulfide or selenide with moments into a metal, as r²SCAN did GaV₄S₈ in our tests, though most such metals had no gap in HSE06 either.", "r²SCAN can give a metal moments that are too large, or that the real one lacks, and can choose the wrong order.", "r²SCAN puts the magnetic metals Cr, Fe and Co too low in energy beside many of their compounds, so this crystal's energy above the hull may be too high."], "caution": "Some of these results are doubtful; see the notes after them.", "values": {"sites": {"Cr": {"Vzz_1e21_V_per_m2": -0.41, "asymmetry": 0.0, "isotope": "53Cr", "quadrupole_coupling_size_MHz": 1.47, "highest_NQR_line_MHz": 0.736}, "Hf1": {"Vzz_1e21_V_per_m2": -4.76, "asymmetry": 0.0, "isotope": "177Hf", "quadrupole_coupling_size_MHz": 388, "highest_NQR_line_MHz": 83.2}, "Hf2": {"Vzz_1e21_V_per_m2": -6.53, "asymmetry": 0.0, "isotope": "177Hf", "quadrupole_coupling_size_MHz": 532, "highest_NQR_line_MHz": 114}, "S": {"Vzz_1e21_V_per_m2": 2.59, "asymmetry": 0.77, "Vzz_axis": "towards a neighbouring Cr", "isotope": "33S", "quadrupole_coupling_size_MHz": 4.35, "highest_NQR_line_MHz": 2.38}}}, "structure": {"cell": {"a": 6.2, "c": 18.274}, "sites": [["Cr", "3a", 0, 0, 0], ["Hf", "3b", 0, 0, 0.5], ["Hf", "6c", 0, 0, 0.1727], ["S", "18f", 0.0044, 0.3286, 0.0843]], "relaxed_in": "r²SCAN", "starting_structure": "a calculated one from the Alexandria database"}, "ground_state": {"method": "r²SCAN", "program": "dft", "energy_above_hull_meV_per_atom": 6, "magnetic_order": "antiferromagnetic"}, "notes_on_the_results": {"notes": ["By Löwdin's projections, S's p orbital along the axis of Vzz holds 1.53 electrons, and the two across it 1.57 each on average. These counts move charge from anions to cations, so they compare only between sites with like neighbours, and to about 0.03 electron. In our tests an imbalance of under 0.2 electron followed the gradient poorly.", "At Cr, Hf1 and Hf2, a coarser mesh of k-points may change the gradient by up to a quarter, or by 0.04 × 10²¹ V/m² where it is small."]}, "run_times": {"this_property": ["r²SCAN single point with electric field gradients, 2 runs (20 atoms, spin-polarised): 27 s (256 k-points) and 74 s (512 k-points) on 16 vCPUs (AMD EPYC).", "r²SCAN single point (20 atoms, 256 k-points, spin-polarised): 55 s on 16 vCPUs (AMD EPYC).", "Together these used 42 vCPU-minutes."]}}